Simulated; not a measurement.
{"property": "migration barrier of a dopant or an impurity", "host": "CaF2", "host_structure": "fluorite-type", "guest": "N", "defect": "interstitial N", "charge": -1, "unpaired_electrons": 2, "choice_of_charge": "A rough first look in r²SCAN tried the charges +3, +1, −1 and −3. This one was taken as the lowest of those over part of the gap. It needn't be the stable one at a given Fermi level.", "definition": "The highest point of the lowest path that was found on which the guest can travel without end in at least one direction, counted from the defect's lowest form (a form is a relaxed local minimum), at a fixed charge and spin. As for diffusion in equilibrium, the path needn't pass through that form, though a guest that starts there has to get out of it first. The guest may take a host atom's site while that atom stays beside it (within 3.3 Å for the lowest form, unless the path has a lower one, and about 4.7 Å on the way, or 0.3 Å more in the larger cell). It leaves out the energy to form the defect, and any trapping at others.", "method": "Plane-wave PAW DFT in our DFT code, on the host's r²SCAN lattice, with the supercell fixed and all atoms free. Forms were relaxed from many starts and joined by climbing-image elastic bands, in r²SCAN at 420 eV, in 81 sites with one mean-value k-point. The search then went on from its low forms and hops in 324 sites with the Γ point. In all it took 150 relaxations and 92 bands in r²SCAN. r²SCAN's barrier is from single points on the deciding structures, at 520 eV with one mean-value k-point. HSE06's adds to each of those the change from r²SCAN to HSE06 in the 81-site cell, where both relaxed the forms and the bands. HSE06 had no search of its own. The number of unpaired electrons was held, and a path on which it changes could be lower. A charged cell has a uniform background, and no correction, which would nearly cancel in a barrier. There is no zero-point, thermal, spin–orbit or added dispersion term.", "known_errors": "Against measured barriers of interstitials, r²SCAN missed 13 in covalent semiconductors, mostly silicon, by 0.11 eV on average (at worst 0.75 too low); 5 of H, Li and He in TiO₂, SnO₂ and In₂O₃ by 0.42 eV on average (at worst 1.15 too low); and 10 loosely measured ones, most in nitrides, by 0.43 eV on average (at worst 1.15 too low). HSE06 did about as well. None was of a halogen or in HfO₂, ZrO₂ or Al₂O₃, and a measured barrier can include trapping or be along a harder direction. The search can miss a lower form or path. A second one, with other random starts and twice the effort, moved 3 of 97 barriers by over 0.1 eV. VASP, on the same structures, came within 0.02 eV of 18 r²SCAN barriers of closed-shell defects in hosts with a gap, on average, and 0.11 at worst.", "migration_barrier_eV": {"r2SCAN": 0.6, "HSE06": 0.59}, "r2SCAN_barrier_is_for_travel": "in all three dimensions", "directions": {"about": "These are r²SCAN's as relaxed, and those by extent count from form A. Directions and planes are in the conventional cell, and stand for their equivalents, which together may span more dimensions than one path does. All but the lowest had a lighter search, and so are upper bounds.", "r2SCAN_barriers_by_extent_of_travel_eV": {"in all three dimensions": 0.6}}, "path": {"about": "Structures and energies here are r²SCAN's as relaxed, before the final single points, and energies count from form A. A letter stands for all of a form's copies by symmetry, and a hop may be taken either way. Up to five of the lowest forms are listed, with those on the path. Other atoms than those named may lie well off their sites.", "forms": {"A": {"r2SCAN_energy_eV": 0.0, "is": "N between the sites. Nearest to the guest are 8 F at 2.47 to 2.60 Å and 6 Ca at 2.59 to 2.67 Å."}, "B": {"r2SCAN_energy_eV": 0.09, "is": "N on a site of F, with a displaced F atom 2.4 Å from it. Nearest to the guest are 4 Ca at 2.34 to 2.41 Å, 1 F at 2.38 Å and 4 F at 2.65 to 2.87 Å."}}, "hops": [{"hop": 1, "between": ["B", "A"], "largest_moves": "N by 2.3 Å and F by 2.2 Å", "r2SCAN_energies_along_it_eV": [0.09, 0.24, 0.48, 0.6, 0.46, 0.28, 0.01, 0.0], "is_the_highest": true}], "a_sequence_of_hops_that_repeats": [1, 1], "at_the_highest_saddle": "Nearest to the guest are 3 Ca at 2.30 to 2.38 Å, 3 F at 2.37 to 2.49 Å and 2 F at 2.71 to 2.75 Å."}, "other_spins_with_energies_over_this_lowest_form": [{"unpaired_electrons": 0, "is_a_closed_shell": true, "lowest_form_eV": {"r2SCAN": 0.2, "HSE06": 0.16}, "top_of_its_path_eV": {"r2SCAN": 1.42, "HSE06": 1.36}}], "r2SCAN_as_relaxed_by_sites_in_the_supercell_eV": {"81": 0.57, "324": 0.6, "81, for the larger cell's form and saddle": 0.57}, "structures": {"about": "The cells are the host's r²SCAN ones. The atoms are those within 4.5 Å of the guest, in Å from it, as r²SCAN relaxed them. The saddle needn't lie beside the lowest form.", "space_group": "Fm-3m (225)", "conventional_cell_ang": [[5.439, 0.0, 0.0], [0.0, 5.439, 0.0], [0.0, 0.0, 5.439]], "supercell_ang": [[0.0, 0.0, 16.316], [16.316, 0.0, 0.0], [0.0, 16.316, 0.0]], "lowest_form": ["N 0.00 0.00 0.00", "F 1.42 -1.42 -1.45", "F 1.42 -1.42 1.45", "F -1.42 1.42 -1.44", "F -1.42 1.43 1.45", "F -1.47 -1.47 -1.52", "F 1.47 1.47 1.52", "Ca 2.59 0.05 -0.01", "Ca -0.05 -2.59 0.01", "Ca -2.59 -0.05 0.01", "Ca 0.05 2.59 -0.01", "F -1.48 -1.48 1.53", "F 1.48 1.49 -1.53", "Ca 0.01 0.01 -2.67", "Ca -0.01 0.00 2.67"], "highest_saddle": ["N 0.00 0.00 0.00", "Ca 0.55 2.16 0.55", "F -0.98 0.78 2.02", "F 2.02 0.78 -0.98", "Ca 0.39 -0.72 -2.23", "Ca -2.23 -0.72 0.39", "F -1.76 -0.13 -1.76", "F -0.93 -2.37 -0.93", "F 1.87 0.76 1.87", "F 1.87 -2.06 -0.93", "F -0.93 -2.06 1.87", "Ca 3.13 -0.63 0.43", "Ca 0.43 -0.63 3.13", "F 1.83 -2.01 1.83", "Ca 0.47 -3.35 0.47", "F -0.90 3.24 -0.90", "Ca -2.30 1.97 -2.30", "F -0.83 0.79 -3.79", "F -3.79 0.79 -0.83", "F -0.89 3.48 1.85", "F 1.85 3.48 -0.89", "F 1.84 0.71 -3.65", "F -3.65 0.71 1.84", "F -0.90 -2.06 -3.68", "F -3.68 -2.06 -0.90", "F 1.88 3.49 1.88", "Ca -2.29 2.08 3.22", "Ca 3.22 2.08 -2.29"]}, "warnings_in_any_run_including_those_set_aside": {"cutoff_below_recommended": "The cutoff of 420 eV is below the recommended 500 eV.", "changed_spin": "The magnetic moment of an atom or the cell changed by 0.5 Bohr magnetons between two SCF runs.", "neb_end_point": "The first end point is at least 1.287 eV higher than another geometry on the same side of the energy maximum, so the barrier from this end point is underestimated.", "lost_moment": "An atom or the cell lost its initial magnetic moment."}, "run_times": ["a first look at one charge, with several r²SCAN relaxations side by side, in our DFT code (82 atoms): 287 s on 16 vCPUs (AMD EPYC).", "a stretch of the search, which is many r²SCAN relaxations and elastic bands, in our DFT code, 6 runs (82 to 325 atoms): 1,096 to 7,111 s each on 16 vCPUs (AMD EPYC).", "r²SCAN single point, in our DFT code, 6 runs (82 atoms): 15 to 48 s each on 16 vCPUs (AMD EPYC).", "a stretch of the search, which is many r²SCAN relaxations and elastic bands, in our DFT code (325 atoms): 4,002 s on 32 vCPUs (AMD EPYC).", "r²SCAN single point, at the higher cutoff and on the finer mesh, in our DFT code, 7 runs (325 atoms): 176 to 546 s each on 16 vCPUs (AMD EPYC).", "relaxations in r²SCAN and then in HSE06, in our DFT code, 3 runs (82 atoms): 69 to 281 s each on 16 vCPUs (AMD EPYC).", "elastic bands in r²SCAN and then in HSE06, with their ends' relaxations, in our DFT code, 4 runs (82 atoms): 404 to 1,556 s each on 16 vCPUs (AMD EPYC).", "HSE06 single point, in our DFT code, 2 runs (82 atoms): 63 to 173 s each on 16 vCPUs (AMD EPYC).", "r²SCAN single points that test a closed shell against spin-polarised states, in our DFT code (325 atoms): 1,097 s on 16 vCPUs (AMD EPYC).", "r²SCAN and HSE06 single points that test a closed shell against spin-polarised states, in our DFT code, 2 runs (82 atoms): 271 to 328 s each on 16 vCPUs (AMD EPYC)."]}